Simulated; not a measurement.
{"formula": "K2Sn2S5", "space_group": "C2/c", "property": "dielectric response", "method": {"name": "r²SCAN perturbation theory for the field, and r²SCAN+rVV10 finite displacements for the vibrations, at 0 K", "program": "dft", "known_error": "In our tests against measurements, in r²SCAN, electronic permittivities of main-group and closed-shell compounds were typically 4% too high (65 crystals), and static ones under 20 were 4% off (85, mostly measured at room temperature)."}, "notes": ["The indices and the reflectance, at normal incidence, hold well below the gap and above the vibrations, and the polarisability is by Clausius and Mossotti's relation. A single permittivity is a mean over directions, and the single index and the reflectance follow from the mean electronic permittivity. The principal indices are listed lowest first, and the birefringence is their spread.", "Tensors have x along a and y in the plane of a and b, and a Born tensor is that of the atom at its site's listed position, with a row for each direction of the field. An element's sites are numbered in the structure's order.", "The listed frequencies are harmonic, at Γ and transverse, with each degenerate set given once. Stability away from Γ wasn't calculated.", "The values leave out spin–orbit coupling.", "The remaining notes are on the crystal's structure and ground state.", "The gap in r²SCAN+rVV10 is typically 20 to 30% too narrow, by our tests."], "structure": {"cell": {"a": 11.04, "b": 7.705, "c": 11.628, "beta": 108.19}, "sites": [["K", "8f", 0.2219, 0.1653, 0.3177], ["Sn", "8f", 0.0934, 0.3419, 0.9416], ["S", "4e", 0, 0.8236, 0.25], ["S", "8f", 0.02, 0.3677, 0.1191], ["S", "8f", 0.1965, 0.0476, 0.0396]], "relaxed_in": "r²SCAN+rVV10", "starting_structure": "a calculated one from the Materials Project"}, "values": {"static_permittivity": 10.3, "electronic_permittivity": 5.12, "ionic_permittivity": 5.16, "refractive_index": 2.26, "principal_refractive_indices": [2.14, 2.26, 2.38], "birefringence": 0.24, "reflectance_below_the_gap": 0.15, "electronic_polarisability_Å3_per_formula_unit": 32.4, "static_permittivity_tensor": [[11.3, 0, 1.02], [0, 9.76, 0], [1.02, 0, 9.76]], "electronic_permittivity_tensor": [[5.11, 0, -0.06], [0, 4.58, 0], [-0.06, 0, 5.66]], "born_charges_e": [{"site": "K", "mean": 1.23, "tensor": [[1.17, -0.08, 0.01], [-0.04, 1.28, -0.16], [0.01, 0.02, 1.24]]}, {"site": "Sn", "mean": 3.46, "tensor": [[3.74, -1.09, 0.3], [-1.27, 3.16, -0.15], [0.21, 0.68, 3.49]]}, {"site": "S1", "mean": -1.88, "tensor": [[-1.24, 0, -0.39], [0, -1.52, 0], [-0.15, 0, -2.89]]}, {"site": "S2", "mean": -1.82, "tensor": [[-1.95, 0.65, 0.34], [0.65, -1.79, 0.05], [0.23, -0.11, -1.71]]}, {"site": "S3", "mean": -1.93, "tensor": [[-2.34, 0.47, -0.47], [0.54, -1.88, 0.37], [-0.38, 0.18, -1.57]]}], "infrared_active_frequencies_cm-1": [54, 55, 75, 80, 93, 99, 104, 112, 122, 136, 150, 162, 181, 191, 207, 217, 269, 277, 286, 312, 314, 335, 337, 349], "permittivity_that_each_adds": [0.37, 0.26, 0.12, 0.3, 0.13, 0.11, 0.02, 0.01, 0.0, 0.16, 0.76, 0.05, 0.58, 0.18, 0.54, 0.7, 0.11, 0.13, 0.02, 0.07, 0.3, 0.01, 0.19, 0.03], "other_optical_frequencies_cm-1": [56, 72, 73, 80, 84, 86, 99, 100, 109, 118, 120, 138, 145, 166, 168, 179, 183, 203, 222, 268, 295, 306, 326, 343, 345, 353, 360], "highest_polar_longitudinal_frequency_cm-1": 364}, "ground_state": {"method": "r²SCAN+rVV10", "program": "dft", "energy_above_hull_meV_per_atom": 0, "magnetic_order": "none"}, "notes_on_the_results": {"notes": ["Of the 5.16 that the ions add to the mean permittivity, 0.76 comes from the vibration at 150 cm⁻¹ (kinetic energy 70% S and 25% K), 0.70 from that at 217 cm⁻¹ (79% S and 20% Sn) and 0.58 from that at 181 cm⁻¹ (72% S and 26% K). The lowest vibration that adds 0.1 or more is at 54 cm⁻¹ (55% Sn, 33% S and 12% K), and adds 0.37. The polar vibrations' mean frequency, weighted by what each adds and taken over inverse squares, is 111 cm⁻¹.", "The lowest optical vibration's kinetic energy is 55% Sn, 33% S and 12% K, and the highest one's 89% S and 11% Sn.", "The structure's symmetry forbids piezoelectricity."]}, "run_times": {"this_property": ["r²SCAN+rVV10 finite-difference Γ-point phonons with their ground state (18 atoms, 36 k-points): 1.8 min on 16 vCPUs (AMD EPYC).", "r²SCAN DFPT permittivity and Born charges with their ground state (18 atoms, 36 k-points, further k-points of its own for the field's response): 25 s on 16 vCPUs (AMD EPYC).", "Together these used 35 vCPU-minutes."]}}